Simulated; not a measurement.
{"formula": "Nb5Fe4P4", "space_group": "I4/m", "property": "altermagnetism and spin splitting", "method": {"name": "r²SCAN", "program": "dft", "known_error": "Its classing of a given order agreed with a second analysis for all 137 antiferromagnets in our tests, so it is as sure as the calculated order and structure."}, "notes": ["The remaining notes are on the crystal's structure and ground state.", "r²SCAN puts the magnetic metals Cr, Fe and Co too low in energy beside many of their compounds, so one that has been made can seem unstable, most of all where that element is among its competing phases.", "r²SCAN can give a metal moments that are too large, or that the real one lacks, and can choose the wrong order."], "values": {"is_altermagnet": false, "largest_spin_moment_within_a_sphere_μB": 2.35, "best_other_order_less_best_altermagnet_meV_per_magnetic_atom": -219}, "structure": {"cell": {"a": 10.091, "c": 3.487}, "sites": [["Nb", "2a", 0, 0, 0], ["Nb", "8h", 0.3035, 0.3696, 0], ["Fe", "8h", 0.103, 0.5814, 0], ["P", "8h", 0.0569, 0.2533, 0]], "relaxed_in": "r²SCAN", "starting_structure": "a calculated one from the Open Quantum Materials Database"}, "ground_state": {"method": "r²SCAN", "program": "dft", "energy_above_hull_meV_per_atom": 1, "magnetic_order": "antiferromagnetic"}, "notes_on_the_results": {"notes": ["In the calculated order, spins are parallel out to 4.38 Å, and opposed in all of the Fe–Fe pairs at 4.84 Å and in none at 5.56 Å. The real crystal's pattern can be another.", "It isn't an altermagnet, since a translation takes one spin's atoms to the other's, which makes the two spins' bands the same at every k-point. Of the orders that were searched, the best altermagnet lies 219 meV per Fe higher. That compares the best order of each sort on the structure and k-points of the search's rougher runs, and so leaves out what each gains by relaxing."]}}